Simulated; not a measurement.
{"formula": "YBiO2Br2", "space_group": "P4mm", "property": "Bader charges", "method": {"name": "r²SCAN+rVV10, with Bader's analysis of the density", "program": "our DFT code", "known_error": "In our tests on over 100 crystals, our DFT code's and VASP's mean charges of an element differed by 0.01 e in the median, and by about 0.3 e at most, in perchlorates, where our DFT code's match a calculation with all the electrons."}, "notes": ["Sites are numbered by element in the order of the structure's list, and are given only where an element's atoms differ by 0.05 e or more.", "A Bader charge is not an oxidation state: in a salt it's usually smaller, and in an alloy it also counts how the atoms share the space.", "Our own script averages the atoms' charges, and gives any maximum of the density on a bond between two like atoms of a non-metal or metalloid to those atoms.", "The values leave out spin–orbit coupling.", "The remaining notes are on the crystal's structure and ground state.", "Without spin–orbit coupling, a wide gap in r²SCAN+rVV10 of an oxide of Bi is typically within about 10% of the measured edge of absorption.", "With spin–orbit coupling a gap in r²SCAN+rVV10 is usually too narrow, so it needn't be nearer the real one than the gap without."], "caution": "The crystal's structure or ground state is in some doubt; see the notes after the results.", "structure": {"cell": {"a": 3.877, "c": 8.125}, "sites": [["Y", "1a", 0, 0, 0], ["Bi", "1b", 0.5, 0.5, 0.2921], ["O", "2c", 0.5, 0, 0.1398], ["Br", "1a", 0, 0, 0.4929], ["Br", "1b", 0.5, 0.5, 0.81]], "relaxed_in": "r²SCAN+rVV10", "starting_structure": "a calculated one from the Open Quantum Materials Database"}, "values": {"mean_charges_e": {"Y": 2.2, "Bi": 1.88, "O": -1.33, "Br": -0.71}, "charges_of_unlike_sites_e": {"Br1": -0.65, "Br2": -0.76}, "mean_basin_volumes_Å3": {"Y": 13.7, "Bi": 18.5, "O": 12.2, "Br": 32.7}}, "ground_state": {"method": "r²SCAN+rVV10", "program": "our DFT code", "energy_above_hull_meV_per_atom": 18, "magnetic_order": "none"}, "notes_on_the_results": {"notes": ["The remaining notes are on the crystal's structure and ground state.", "The crystal lies 18 meV per atom above another structure of this formula, one from our own calculations in space group P2_1/m."]}, "run_times": {"this_property": ["Our DFT code, r²SCAN+rVV10 single point with Bader charges (6 atoms, 294 k-points): 17 s on 4 vCPUs (Intel Xeon)."]}}